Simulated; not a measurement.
{"formula": "Li2MnP4O12", "space_group": "Pnma", "property": "effective masses", "method": {"name": "r²SCAN+U without spin–orbit coupling or phonons, as the bare bands' conductivity masses, averaged over each edge's carriers at 300 K", "program": "The DFT code and BoltzTraP2 26.3.1"}, "notes": ["A carrier's mass is the harmonic mean over directions.", "The distance to the next band is the least at one k-point, among the states within 0.1 eV of the edge.", "The moments are held in their order, which a real crystal may have lost at 300 K. Another order, even of nearly the same energy, can halve or double a heavy mass.", "Values are capped at 50 mₑ. A heavier mass is only rough, and the interpolation's noise can make it far too light.", "These masses can depend strongly on the U, and with the same U two codes differed by a quarter in one of our tests. Real carriers in such a crystal may hop as small polarons, which are left out.", "The remaining notes are on the crystal's structure and ground state.", "In our tests on oxides of divalent Mn or Ni, the gap in r²SCAN with a U was mostly too narrow, by up to 1.8 eV.", "r²SCAN+U can choose the wrong magnetic order, or give one to a crystal that really has none."], "caution": "Some of these results are doubtful; see the notes after them.", "values": {"electron_mass_mₑ": 0.58, "electron_masses_by_direction_mₑ": {"along b": 0.53, "along c": 0.58, "along a": 0.64}, "electron_density_of_states_mass_mₑ": 0.57, "effective_density_of_conduction_states_at_300_K_per_cm3": 1.1e+19, "conduction_bottom_at": "Γ", "distance_to_the_next_conduction_band_of_its_spin_eV": 0.72, "hole_mass_mₑ": 45, "hole_masses_by_direction_mₑ": {"along b": 38, "along c": 42, "along a": "over 50"}, "hole_density_of_states_mass_mₑ": 15, "effective_density_of_valence_states_at_300_K_per_cm3": 1.4e+21, "valence_top_at": "Γ", "distance_to_the_next_valence_band_of_its_spin_eV": 0.0}, "structure": {"cell": {"a": 9.438, "b": 9.31, "c": 10.093}, "sites": [["Li", "8d", 0.0057, 0.1013, 0.1741], ["Mn", "4c", 0.0121, 0.25, 0.8044], ["P", "4c", 0.2272, 0.25, 0.5154], ["P", "4c", 0.3057, 0.25, 0.1059], ["P", "8d", 0.2081, 0.5367, 0.3877], ["O", "4c", 0.1446, 0.25, 0.6394], ["O", "4c", 0.1495, 0.25, 0.1253], ["O", "4c", 0.3855, 0.25, 0.52], ["O", "4c", 0.4012, 0.25, 0.2228], ["O", "8d", 0.1166, 0.5707, 0.2711], ["O", "8d", 0.135, 0.0587, 0.8781], ["O", "8d", 0.1477, 0.6162, 0.5161], ["O", "8d", 0.1722, 0.1241, 0.4217]], "relaxed_in": "r²SCAN+U (U = 1.7 eV on Mn)", "starting_structure": "a measured one from the Crystallography Open Database"}, "ground_state": {"method": "r²SCAN+U", "program": "dft", "energy_above_hull_meV_per_atom": 10, "magnetic_order": "antiferromagnetic"}, "notes_on_the_results": {"notes": ["Holes, whose edge lies at Γ: 37.9 mₑ along b, 42.3 along c and 60 along a, with a harmonic mean of 45.0. Their density-of-states mass, with all bands and valleys, is 14.9 mₑ. At the edge's own wavevector, the next band of its spin lies 0.08 eV lower. Among the states within 0.1 eV of the edge, that vertical distance falls to zero."], "on_the_method": {"known_error": "We have no test on magnets or on bands as narrow as its holes', whose masses depend strongly on the functional and the U, and whose real carriers often hop as small polarons."}}, "run_times": {"this_property": ["r²SCAN+U single point with band energies, 7 runs (76 atoms, 54 k-points, spin-polarised): from 1.9 min (bands at 20 k-points) to 9.2 min (bands at 160 k-points) on 16 vCPUs (AMD EPYC), summing to 47 min.", "BoltzTraP2, band interpolation and Boltzmann transport (76 atoms, 10 bands, 183 irreducible k-points): 4 s on 4 vCPUs (AMD EPYC).", "Together these used 13 vCPU-hours."]}}